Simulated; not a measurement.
{"formula": "PbSiO3", "space_group": "P2/c", "property": "formation and cohesive energy", "units": {"formation energy": "eV per atom", "cohesive energy": "eV per atom"}, "notes": ["The measured volume is a single paper's, mostly at room temperature, and other papers' can differ from it by 1 or 2%.", "These energies are for 0 K, without zero-point motion, and without spin–orbit coupling unless their method names it.", "The starting structure is a measured one from the Crystallography Open Database, with 60 atoms in the primitive cell.", "A method without structure_from relaxed the crystal itself. Its time sums all of its runs on this crystal, with any search of magnetic orders. A method with structure_from starts from that ground state, whose runs its time leaves out, and so does one with relaxed_again_from, which then relaxes the crystal by its own method. Runs on elements and free atoms, which many crystals share, are mostly left out too. Machines differ, so like runs' times can differ severalfold. K-points are counted before symmetry."], "calculated": {"learned potentials": [{"method": "MACE-MPA-0 (a learned potential that was trained on PBE), at its own relaxed structure and not DFT's", "program": "UPET 0.3.1; MACE 0.3.16; ASE 3.30", "values": {"formation energy": -2.13}, "vCPU_hours": 1.3, "longest_run": "The learned potentials MACE-MPA-0, PET-MAD, PET-OMat and PET-OMATPES, relaxation in each (56 atoms): 2.2 min on 4 vCPUs (AMD EPYC)", "time_is_shared_with": ["PET-MAD", "PET-OMATPES", "PET-OMat"]}, {"method": "PET-MAD (a learned potential that was trained on r²SCAN), at its own relaxed structure and not DFT's", "program": "UPET 0.3.1; MACE 0.3.16; ASE 3.30", "values": {"formation energy": -2.376}, "vCPU_hours": 1.3, "longest_run": "The learned potentials MACE-MPA-0, PET-MAD, PET-OMat and PET-OMATPES, relaxation in each (56 atoms): 2.2 min on 4 vCPUs (AMD EPYC)", "time_is_shared_with": ["PET-OMATPES", "PET-OMat", "MACE-MPA-0"]}, {"method": "PET-OMat (a learned potential that was trained on PBE), at its own relaxed structure and not DFT's", "program": "UPET 0.3.1; MACE 0.3.16; ASE 3.30", "values": {"formation energy": -2.177}, "vCPU_hours": 1.3, "longest_run": "The learned potentials MACE-MPA-0, PET-MAD, PET-OMat and PET-OMATPES, relaxation in each (56 atoms): 2.2 min on 4 vCPUs (AMD EPYC)", "time_is_shared_with": ["PET-MAD", "PET-OMATPES", "MACE-MPA-0"]}, {"method": "PET-OMATPES (a learned potential that was trained on r²SCAN), at its own relaxed structure and not DFT's", "program": "UPET 0.3.1; MACE 0.3.16; ASE 3.30", "values": {"formation energy": -2.355}, "vCPU_hours": 1.3, "longest_run": "The learned potentials MACE-MPA-0, PET-MAD, PET-OMat and PET-OMATPES, relaxation in each (56 atoms): 2.2 min on 4 vCPUs (AMD EPYC)", "time_is_shared_with": ["PET-MAD", "PET-OMat", "MACE-MPA-0"]}], "the local density approximation": [{"method": "LDA", "program": "our DFT code", "notes": ["Its PAW files were made for PBE, and in tests two programs' LDA formation energies typically differed by 0.01 eV per atom, and by 0.02 in oxides."], "values": {"formation energy": -2.446}, "volume_above_measured_percent": -4.8, "vCPU_hours": 1.3, "longest_run": "Our DFT code, LDA single point (60 atoms, 48 k-points): 95 s on 16 vCPUs (Intel Xeon)"}], "GGAs": [{"method": "BLYP", "program": "our DFT code", "values": {"formation energy": -2.251}, "volume_above_measured_percent": 10.3, "vCPU_hours": 1.6, "longest_run": "Our DFT code, BLYP single point with band energies (60 atoms, 12 k-points, bands at 58 k-points): 2.2 min on 16 vCPUs (Intel Xeon)"}, {"method": "PBE", "program": "VASP 6.6.1", "values": {"formation energy": -2.155}, "volume_above_measured_percent": 5.5}, {"method": "PBE", "program": "our DFT code", "values": {"formation energy": -2.159}, "volume_above_measured_percent": 5.5, "vCPU_hours": 1.1, "longest_run": "Our DFT code, PBE single point with band energies (60 atoms, 12 k-points, bands at 50 k-points): 75 s on 16 vCPUs (Intel Xeon)"}, {"method": "PBEsol", "program": "our DFT code", "values": {"formation energy": -2.211}, "volume_above_measured_percent": -0.3, "vCPU_hours": 1.4, "longest_run": "Our DFT code, PBEsol single point (60 atoms, 12 k-points, spin-polarised): 78 s on 16 vCPUs (Intel Xeon)"}, {"method": "PBEsol", "program": "VASP 6.6.1", "values": {"formation energy": -2.209}, "volume_above_measured_percent": -0.2}, {"method": "revPBE", "program": "our DFT code", "values": {"formation energy": -2.038}, "volume_above_measured_percent": 10.3, "vCPU_hours": 1.4, "longest_run": "Our DFT code, revPBE single point with band energies (60 atoms, 12 k-points, bands at 48 k-points): 2.4 min on 16 vCPUs (Intel Xeon)"}, {"method": "RPBE", "program": "our DFT code", "values": {"formation energy": -2.037}, "volume_above_measured_percent": 11.9, "vCPU_hours": 1.1, "longest_run": "Our DFT code, RPBE single point with band energies (60 atoms, 12 k-points, bands at 58 k-points): 70 s on 16 vCPUs (Intel Xeon)"}], "GGAs with dispersion forces": [{"method": "BEEF-vdW", "program": "VASP 6.6.1", "values": {"formation energy": -2.198}, "volume_above_measured_percent": 6.2}, {"method": "optB86b-vdW", "program": "VASP 6.6.1", "values": {"formation energy": -2.278}, "volume_above_measured_percent": 0.1}, {"method": "optB88-vdW", "program": "VASP 6.6.1", "values": {"formation energy": -2.34}, "volume_above_measured_percent": 1.0}, {"method": "PBE+D3", "program": "our DFT code", "values": {"formation energy": -2.203}, "volume_above_measured_percent": 0.7, "vCPU_hours": 1.1, "longest_run": "Our DFT code, PBE+D3 single point with band energies (60 atoms, 12 k-points, bands at 60 k-points): 86 s on 16 vCPUs (Intel Xeon)"}, {"method": "rev-vdW-DF2", "program": "VASP 6.6.1", "values": {"formation energy": -2.272}, "volume_above_measured_percent": 0.7}, {"method": "revPBE+D3", "program": "our DFT code", "values": {"formation energy": -2.127}, "volume_above_measured_percent": 0.3, "vCPU_hours": 1.1, "longest_run": "Our DFT code, revPBE+D3 single point with band energies (60 atoms, 12 k-points, bands at 51 k-points): 63 s on 16 vCPUs (Intel Xeon)"}, {"method": "rVV10", "program": "VASP 6.6.1", "values": {"formation energy": -2.287}, "volume_above_measured_percent": 1.9}, {"method": "vdW-DF-cx", "program": "VASP 6.6.1", "values": {"formation energy": -2.226}, "volume_above_measured_percent": -0.9}, {"method": "vdW-DF2", "program": "VASP 6.6.1", "values": {"formation energy": -2.367}, "volume_above_measured_percent": 7.7}, {"method": "vdW-DF3-opt2", "program": "VASP 6.6.1", "values": {"formation energy": -2.301}, "volume_above_measured_percent": 0.0}, {"method": "BEEF-vdW, with its ensemble's spread", "program": "VASP 6.6.1", "relaxed_again_from": "r²SCAN", "uncertainty_of_the_calculation": {"formation energy": 0.2}, "values": {"formation energy": -2.198}}], "meta-GGAs": [{"method": "LAK", "program": "VASP 6.6.1", "values": {"formation energy": -2.419}, "volume_above_measured_percent": 2.4}, {"method": "MS2", "program": "VASP 6.6.1", "values": {"formation energy": -2.165}, "volume_above_measured_percent": -0.8}, {"method": "revTPSS", "program": "VASP 6.6.1", "notes": ["In our tests this functional took one or more elements, which it isn't run on, to energies that seem too low by over 0.1 eV per atom. A compound could do the same."], "values": {"formation energy": -2.184}, "volume_above_measured_percent": 0.7}, {"method": "r²SCAN", "program": "our DFT code", "values": {"formation energy": -2.371, "cohesive energy": 5.57}, "volume_above_measured_percent": 0.3, "vCPU_hours": 1.9, "longest_run": "Our DFT code, r²SCAN single point with band energies (60 atoms, 12 k-points, bands at 49 k-points): 3.3 min on 16 vCPUs (Intel Xeon)"}, {"method": "r²SCAN", "program": "VASP 6.6.1", "values": {"formation energy": -2.367, "cohesive energy": 5.55}, "volume_above_measured_percent": 0.3}, {"method": "r²SCAN", "program": "ABINIT 10.8.3", "notes": ["With this program's PAW files, the formation energies of some oxides, nitrides and fluorides lay 0.04 to 0.07 eV per atom from another program's in tests."], "values": {"formation energy": -2.387}, "volume_above_measured_percent": 0.0}, {"method": "r²SCAN+D3", "program": "our DFT code", "values": {"formation energy": -2.394}, "volume_above_measured_percent": -1.7, "vCPU_hours": 1.9, "longest_run": "Our DFT code, r²SCAN+D3 single point (60 atoms, 48 k-points): 2.2 min on 16 vCPUs (Intel Xeon)"}, {"method": "r²SCAN+D4", "program": "our DFT code", "values": {"formation energy": -2.408}, "volume_above_measured_percent": -1.0, "vCPU_hours": 0.82, "longest_run": "Our DFT code, r²SCAN+D4 single point (60 atoms, 48 k-points): 50 s on 16 vCPUs (Intel Xeon)"}, {"method": "r²SCAN+rVV10", "program": "our DFT code", "values": {"formation energy": -2.406, "cohesive energy": 5.7}, "volume_above_measured_percent": -2.2, "vCPU_hours": 1.2, "longest_run": "Our DFT code, r²SCAN+rVV10 single point with band energies (60 atoms, 12 k-points, bands at 48 k-points): 79 s on 16 vCPUs (Intel Xeon)"}, {"method": "SCAN", "program": "VASP 6.6.1", "values": {"formation energy": -2.33}, "volume_above_measured_percent": -1.0}, {"method": "r²SCAN+rVV10, corrected for spin–orbit coupling", "program": "our DFT code", "structure_from": "r²SCAN+rVV10", "spin_orbit_shift_from": {"formation energy": "r²SCAN+rVV10+SOC in our DFT code", "cohesive energy": "r²SCAN+rVV10+SOC in our DFT code"}, "values": {"formation energy": -2.345}, "vCPU_hours": 0.53, "longest_run": "Our DFT code, r²SCAN+rVV10+SOC single point with band energies (60 atoms, 9 k-points, bands at 13 k-points): 2.0 min on 16 vCPUs (Intel Xeon)"}, {"method": "r²SCAN, corrected for spin–orbit coupling", "program": "our DFT code", "structure_from": "r²SCAN", "spin_orbit_shift_from": {"formation energy": "r²SCAN+SOC in our DFT code", "cohesive energy": "r²SCAN+SOC in our DFT code"}, "values": {"formation energy": -2.309}, "vCPU_hours": 0.83, "longest_run": "Our DFT code, r²SCAN+SOC single point with band energies (60 atoms, 9 k-points, bands at 12 k-points): 3.1 min on 16 vCPUs (Intel Xeon)"}], "hybrid functionals": [{"method": "B3LYP", "program": "our DFT code", "values": {"formation energy": -2.357}, "volume_above_measured_percent": 6.5, "vCPU_hours": 3.1, "longest_run": "Our DFT code, B3LYP relaxation (60 atoms, 9 k-points, 9 steps): 2.1 min on 32 vCPUs (AMD EPYC)"}, {"method": "HSE06", "program": "our DFT code", "values": {"formation energy": -2.228}, "volume_above_measured_percent": 2.7, "vCPU_hours": 3.2, "longest_run": "Our DFT code, HSE06 relaxation (60 atoms, 9 k-points, 7 steps): 82 s on 32 vCPUs (AMD EPYC)"}, {"method": "HSE06", "program": "VASP 6.6.1", "values": {"formation energy": -2.237}, "volume_above_measured_percent": 2.4}, {"method": "HSE06+D3", "program": "our DFT code", "values": {"formation energy": -2.257}, "volume_above_measured_percent": -2.7, "vCPU_hours": 2.3, "longest_run": "Our DFT code, HSE06+D3 relaxation (60 atoms, 9 k-points, 7 steps): 1.8 min on 32 vCPUs (Intel Xeon)"}, {"method": "HSEsol", "program": "our DFT code", "values": {"formation energy": -2.281}, "volume_above_measured_percent": -1.5, "vCPU_hours": 16, "longest_run": "Our DFT code, HSEsol relaxation (60 atoms, 9 k-points, 9 steps): 24 min on 32 vCPUs (Intel Xeon)"}, {"method": "PBE0", "program": "our DFT code", "values": {"formation energy": -2.243}, "volume_above_measured_percent": 2.3, "vCPU_hours": 3.6, "longest_run": "Our DFT code, PBE0 relaxation (60 atoms, 9 k-points, 7 steps): 3.4 min on 32 vCPUs (AMD EPYC)"}, {"method": "r²SCAN0", "program": "our DFT code", "values": {"formation energy": -2.395}, "volume_above_measured_percent": -0.7, "vCPU_hours": 2.6, "longest_run": "Our DFT code, r²SCAN0 relaxation (60 atoms, 9 k-points, 7 steps): 1.9 min on 32 vCPUs (AMD EPYC)"}, {"method": "r²SCANh", "program": "our DFT code", "values": {"formation energy": -2.381}, "volume_above_measured_percent": -0.1, "vCPU_hours": 2.7, "longest_run": "Our DFT code, r²SCANh relaxation (60 atoms, 9 k-points, 6 steps): 1.9 min on 32 vCPUs (AMD EPYC)"}, {"method": "HSE06, corrected for spin–orbit coupling", "program": "our DFT code", "structure_from": "HSE06", "spin_orbit_shift_from": {"formation energy": "r²SCAN+SOC in our DFT code"}, "values": {"formation energy": -2.167}, "vCPU_hours": 2.7, "longest_run": "Our DFT code, HSE06+SOC single point with band energies (60 atoms, 9 k-points, bands at 2 k-points): 18 min on 8 vCPUs (AMD EPYC)"}]}, "without_a_value": [{"methods": ["AM05 in VASP"], "why": "It ran, and gave no value of this that we count. Its report says: Elemental O couldn't be calculated in AM05, so there is no formation energy."}, {"methods": ["r²SCAN-L in VASP"], "why": "Our set-up doesn't run it."}, {"methods": ["OFR2 in VASP"], "why": "Our set-up doesn't run it."}, {"methods": ["AFQMC on cohesion, on r²SCAN in our DFT code"], "why": "Our set-up doesn't run it: Its cell has over 96 electrons to be walked, which is too many for the memory that a run is given here, in the larger basis that a cohesive energy needs."}, {"methods": ["diffusion Monte Carlo on cohesion, on r²SCAN in our DFT code"], "why": "Our set-up doesn't run it: Diffusion Monte Carlo in the larger supercell of this crystal could outlast the 20 hours that a run is given here."}, {"methods": ["the RPA on formation and cohesion, on r²SCAN in our DFT code"], "why": "Our set-up doesn't run it: For the cell of this crystal, with 60 atoms in 898 Å³, one of the RPA's runs could outlast the 20 hours on 32 vCPUs that a run is given here. The time also goes by a cell's electrons and its symmetry."}]}